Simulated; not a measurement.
{"formula": "CuPd2PtO6", "space_group": "Cmmm", "property": "band gap", "method": {"name": "HSE06, without phonons or spin–orbit coupling", "program": "dft", "known_error": "In our tests HSE06 left no gap in two magnets that are measured to have one of about 1 eV or more."}, "notes": ["The calculation keeps the crystal's symmetry, so it could miss a gap that needs orbitals or charges to order, or atoms to pair.", "The remaining notes are on the crystal's structure and ground state.", "r²SCAN binds monovalent Cu in oxides too weakly against divalent Cu and the metal, by about 0.1 eV for each Cu atom in our test against measurement. So it makes Cu₂O unstable against CuO and Cu, though the real one is stable.", "Without a U, r²SCAN can turn an insulating oxide or halide with moments into a metal.", "r²SCAN can give a metal moments that are too large, or that the real one lacks, and can choose the wrong order."], "caution": "The crystal's structure or ground state is in some doubt; see the notes after the results.", "values": {"band_gap_eV": 0.0, "sizes_of_the_largest_moments_within_atomic_spheres_μB": {"Cu": 0.76, "O": 0.12}}, "structure": {"cell": {"a": 7.213, "b": 9.945, "c": 3.073}, "sites": [["Cu", "2a", 0, 0, 0], ["Pd", "4f", 0.25, 0.25, 0.5], ["Pt", "2b", 0.5, 0, 0], ["O", "4j", 0, 0.1435, 0.5], ["O", "8p", 0.204, 0.373, 0]], "relaxed_in": "r²SCAN", "starting_structure": "a calculated one from the Open Quantum Materials Database"}, "ground_state": {"method": "r²SCAN", "program": "dft", "energy_above_hull_meV_per_atom": 28, "band_gap_eV": 0.0, "band_gap_with_spin_orbit_eV": 0.0, "magnetic_order": "ferromagnetic", "kind_of_order_is_decided_in_this_method": false}, "notes_on_the_results": {"notes": ["The valence and conduction bands overlap, by at least 0.35 eV.", "It isn't counted as a half-metal in HSE06: the majority spin has a gap of 0.15 eV, but the Fermi level lies at or beyond its upper edge.", "The remaining notes are on the crystal's structure and ground state.", "The magnetic order is undecided, since the lowest states are too close to rank with confidence."]}, "run_times": {"this_property": ["HSE06 single point with band energies, 2 runs (10 atoms, 150 k-points, bands at 11 k-points, spin-polarised): 32 to 37 s each on 16 vCPUs (AMD EPYC).", "PBEsol+U single point, 2 runs (10 atoms, 45 k-points, spin-polarised): 7 s each on 4 vCPUs (AMD EPYC).", "PBEsol+U search for the lowest filling of the orbitals (10 atoms, 45 k-points, spin-polarised, light settings): 9 s on 4 vCPUs (AMD EPYC).", "Together these used 20 vCPU-minutes."]}}